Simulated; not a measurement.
{"formula": "CsCuPS3", "space_group": "P2_1/c", "property": "spin–orbit splittings at the band edges", "method": {"name": "r²SCAN with spin–orbit coupling", "program": "dft", "known_error": "In our tests on 11 semiconductors with no atom heavier than tellurium, r²SCAN's split-off energies were typically 5% under the measured ones (in Carrier and Wei, arXiv:cond-mat/0403409), while its gaps are usually too narrow, and its spin splittings have had only one test against measurement (Sakano et al., arXiv:1205.3005)."}, "notes": ["The bands, and so the gap, were made self-consistent with spin–orbit coupling, with no atom moved.", "The crystal has an inversion, which with time reversal keeps every level twofold, so no band's spins are split.", "Coordinates of k are in the reciprocal axes of the conventional cell.", "The remaining notes are on the crystal's structure and ground state.", "r²SCAN+rVV10 puts Cu's and Ag's filled d levels too high, so such a compound's gap is typically 0.6 to 1.1 eV too narrow, and can close."], "values": {"r²SCAN_gap_without_the_coupling_eV": 2.37, "r²SCAN_gap_with_the_coupling_eV": 2.36, "valence_top_at": "Γ", "conduction_bottom_at": "near k = (0.21, 0, −0.37)", "valence_spin_splitting_meV": 0, "valence_spin_splitting_coefficient_α_eV_Å": 0, "conduction_spin_splitting_meV": 0, "conduction_spin_splitting_coefficient_α_eV_Å": 0}, "structure": {"cell": {"a": 9.46, "b": 12.731, "c": 10.28, "beta": 103.78}, "sites": [["Cs", "4e", 0.1148, 0.1824, 0.1216], ["Cs", "4e", 0.3639, 0.6532, 0.8306], ["Cu", "4e", 0.0475, 0.0473, 0.4032], ["Cu", "4e", 0.4778, 0.5994, 0.4595], ["P", "4e", 0.217, 0.0375, 0.8351], ["P", "4e", 0.2858, 0.5424, 0.164], ["S", "4e", 0.0047, 0.0759, 0.7611], ["S", "4e", 0.1381, 0.6602, 0.1079], ["S", "4e", 0.2503, 0.572, 0.4832], ["S", "4e", 0.2776, 0.0686, 0.5192], ["S", "4e", 0.342, 0.169, 0.8829], ["S", "4e", 0.4917, 0.5937, 0.242]], "relaxed_in": "r²SCAN+rVV10", "starting_structure": "a calculated one from the Materials Project"}, "ground_state": {"method": "r²SCAN+rVV10", "program": "dft", "energy_above_hull_meV_per_atom": 0, "magnetic_order": "none"}, "notes_on_the_results": {"notes": ["Without the coupling, neither edge is a threefold level that lies clear of the other bands, so no split-off energy is given."]}, "run_times": {"this_property": ["r²SCAN single point, 2 runs (48 atoms): 12 s (8 k-points) and 21 s (36 k-points) on 16 vCPUs (AMD EPYC).", "r²SCAN single point with band energies, 2 runs (48 atoms, 8 k-points): 26 s (bands at 24 k-points) and 37 s (bands at 34 k-points) on 16 vCPUs (AMD EPYC).", "r²SCAN+SOC single point with band energies (48 atoms, 8 k-points, with a search for the band edges over many further k-points): 66 s on 16 vCPUs (AMD EPYC).", "Together these used 43 vCPU-minutes."]}}